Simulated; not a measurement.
{"formula": "Bi2O3", "space_group": "P-42_1c", "property": "point defect", "of": {"defect": "interstitial Li"}, "method": {"name": "r²SCAN supercell at one k-point, searched from several starting structures in PBEsol, corrected for its size, and set against HSE06's band edges", "program": "VASP 6.6.1, with our DFT code for the band edges and the permittivity, and pydefect 0.10.1 for the correction", "known_error": "This sort of defect wasn't checked systematically, but donors' levels deeper than 0.1 eV were 0.4 eV from measured ones on average, and anion vacancies' 0.6 eV; formation energies were 0.5 eV off for Schottky and Frenkel pairs, nearly all in halides, and a like calculation of neutral oxygen vacancies was 0.8 eV off."}, "notes": ["Charges from +1 to −1 were calculated, in a supercell of 60 atoms whose images lie 9.7 Å apart. There, at one mean-value k-point, away from Γ, VASP relaxed eight defect structures with PBEsol, and then, with r²SCAN, the best at each charge that the defect held. A relaxation stops, often at its first step in the second functional, once it is predicted to gain under 4 meV more in the first or 8 meV in the second, and that gain is counted. One that runs out of steps may have up to 50 meV left. The size correction (after Kumagai and Oba) uses a static permittivity of 19 to 42 by axis.", "Only its likeliest places were calculated, so a lower one may have been missed. Only the nearest neighbours are listed, so longer bonds may be left out. In such a compound of Bi, HSE06's gap may be too wide as well as too narrow, and the levels' depths err with it. The edges' error also passes into the formation energies of charged states, and of those with a shallow or localised carrier.", "The remaining notes are on the crystal's structure and ground state.", "A real form can lie above another if it is made at high pressure or temperature. DFT can also misrank two forms, as r²SCAN puts rutile above anatase, and hcp Co above bcc.", "With spin–orbit coupling a gap in r²SCAN is usually too narrow, so it needn't be nearer the real one than the gap without."], "values": {"host_band_gap_eV": 2.68, "stable_charges": [1, 0], "transition_levels": [{"charges": "+1/0", "above_valence_band_eV": 2.67, "below_conduction_band_eV": 0.0, "kind": "shallow donor"}], "formation_energy_with_fermi_level_at_valence_band_top_eV": {"+1": -1.32, "0": 1.35}, "formation_energy_with_fermi_level_in_mid_gap_eV": 0.02, "growth_for_these_energies": {"favours_the_defect": "most", "chemical_potentials_from_elements_at_0_K_eV": {"Li": -2.13}, "in_equilibrium_with": ["elemental Bi", "solid LiBiO₂ from the Materials Project"]}}, "structure": {"cell": {"a": 7.851, "c": 5.637}, "sites": [["Bi", "8e", 0.0271, 0.2586, 0.243], ["O", "4d", 0, 0.5, 0.4018], ["O", "8e", 0.1794, 0.2111, 0.5467]], "relaxed_in": "r²SCAN", "starting_structure": "a measured one from the Crystallography Open Database"}, "ground_state": {"method": "r²SCAN", "program": "our DFT code", "energy_above_hull_meV_per_atom": 8, "magnetic_order": "none"}, "notes_on_the_results": {"notes": ["Aligned by the mean electrostatic potential, HSE06's valence-band top lies 0.48 eV below r²SCAN's, and its conduction-band bottom 0.14 eV above r²SCAN's, whose gap is 2.05 eV with the supercell's settings. These values leave out spin–orbit coupling, which narrows the ground state's gap by 0.17 eV. Unless it is said below, a deep level stays put while those edges move, so its depth changes by that edge's shift.", "The level (+1/0) is shallow: no deeper state of its electron was found by a search that began in PBEsol, and a hydrogen-like model with a calculated band mass of 0.35 free-electron masses binds it by under 0.01 eV.", "At a charge of +1, it has 4 O at 1.88 to 2.09 Å.", "From its element at 0 K, whatever else that would form, it costs 2.13 eV less.", "O₂ is taken as no richer than at 1000 K and 1 bar, and all else is at 0 K. With the Fermi level less than 1.32 eV above the valence-band top its energy is below zero, so it would form until it had pushed the Fermi level back.", "The remaining notes are on the crystal's structure and ground state.", "The crystal lies 8 meV per atom above another structure of this formula, a measured one (COD 1526458) in space group P2_1/c.", "Without spin–orbit coupling, a wide gap in r²SCAN of an oxide of Bi is typically within about 10% of the measured edge of absorption."]}, "run_times": {"this_property": ["Our DFT code, r²SCAN single point (20 atoms, 24 k-points): 14 s on 4 vCPUs (AMD EPYC).", "Our DFT code, HSE06 single point (20 atoms, 36 k-points): 66 s on 16 vCPUs (AMD EPYC).", "Our DFT code, r²SCAN single point with band energies (20 atoms, 54 k-points, bands at 4 k-points): 16 s on 4 vCPUs (AMD EPYC).", "Our DFT code, r²SCAN DFPT Γ-point phonons, permittivity and Born charges with their ground state (20 atoms, 48 k-points, further k-points of its own for the field's response): 80 s on 16 vCPUs (AMD EPYC).", "pydefect, finite-size charge corrections, 8 runs: 2 s each on 4 vCPUs, summing to 16 s.", "Its runs, timed or not, include those on the perfect crystal, and any on an element, but not those behind its hull of competing phases."]}}